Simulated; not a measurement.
{"formula": "Na2SnS2F2", "space_group": "C2/m", "property": "relaxed structure and formation energy", "method": {"name": "r²SCAN", "program": "dft", "known_error": "On compounds other than oxides and halides in our tests, it missed measured formation enthalpies by 0.06 eV per atom and volumes by 1.6% on average. Its competing phases and elements may have used any of our builds. Put on one zero, their energies agreed within 0.13 meV per atom in nine of ten, but about one magnetic run in fifty ended in another state."}, "notes": ["A learned potential took the relaxation's first steps, and DFT finished it. No distortion of lower symmetry was looked for, except any that an order of spins or orbitals brings, so the crystal may be unstable against one.", "The values with spin–orbit coupling rest on a further run, with no atom moved. All the others leave it out.", "The hull is built from a list of measured and predicted phases of these elements, in the same method. Most of those were relaxed by a learned potential and then loosely by DFT, which in a few left the potential's cell as it was.", "Our list of phases has no other structure of this formula, so none was compared.", "The gap in r²SCAN is typically 20 to 30% too narrow, by our tests."], "values": {"formation_energy_eV_per_atom": -1.874, "energy_above_hull_meV_per_atom": 23, "cohesive_energy_eV_per_atom": 3.74, "band_gap_eV": 2.2, "gap_is_direct": false, "least_direct_gap_eV": 2.34, "density_g_per_cm3": 3.45, "volume_Å3_per_atom": 18.37, "magnetic_order": "none", "formation_energy_with_spin_orbit_eV_per_atom": -1.871, "band_gap_with_spin_orbit_eV": 2.2, "least_direct_gap_with_spin_orbit_eV": 2.34, "dimensions_of_bonding": 3, "is_polar": false, "nearest_neighbours_Å": {"Sn–F": 2.11, "Na–F": 2.27, "Sn–S": 2.5}, "neighbours": {"Na": "3 F (2 at 2.27 and 1 at 2.30 Å) and 3 S (2 at 3.02 and 1 at 3.09 Å)", "Sn": "2 F at 2.11 Å (180° apart) and 4 S at 2.50 Å [SnF₂S₄ octahedron]", "S": "2 Sn at 2.50 Å (92° apart) and 3 Na (2 at 3.02 and 1 at 3.09 Å)", "F": "1 Sn at 2.11 Å and 3 Na (2 at 2.27 and 1 at 2.30 Å)"}, "shortest_distances_of_other_pairs_Å": {"Na–Na": 3.54, "Sn–Sn": 3.6, "Na–Sn": 3.67}, "lowest_mixture_of_other_formulas": [{"formula": "NaF", "space_group": "Fm-3m", "share_of_atoms": 0.571, "formation_energy_eV_per_atom": -2.951, "structure_is_from": "the Materials Project"}, {"formula": "SnS2", "space_group": "P-3m1", "share_of_atoms": 0.429, "formation_energy_eV_per_atom": -0.492, "structure_is_from": "the Materials Project"}], "energy_above_that_mixture_meV_per_atom": 23}, "structure": {"cell": {"a": 12.435, "b": 3.602, "c": 6.744, "beta": 121.65}, "sites": [["Na", "4i", 0.1991, 0, 0.6622], ["Sn", "2a", 0, 0, 0], ["S", "4i", 0.4306, 0, 0.1662], ["F", "4i", 0.1812, 0, 0.3054]], "relaxed_in": "r²SCAN", "before_relaxation": {"source": "a calculated one from the Alexandria database", "space_group": "C2/m", "cell": {"a": 12.672, "b": 3.63, "c": 6.754, "beta": 118.88}, "sites": [["Na", "4i", 0.2116, 0, 0.6797], ["Sn", "2a", 0, 0, 0], ["S", "4i", 0.4227, 0, 0.1557], ["F", "4i", 0.1721, 0, 0.3078]]}}, "notes_on_the_results": {"notes": ["Through its 3 S and 3 F, Na shares edges with 6 Na and 3 Sn, and corners with 3 Sn. Through its 4 S and 2 F, Sn shares edges with 6 Na and 2 Sn, and corners with 6 Na.", "The formation energy is relative to bcc Na, grey Sn, orthorhombic S₈ and F₂ molecules.", "No moments survive from a start with parallel spins.", "The band gap is indirect, from the zone-boundary point k = (1, 0, 0) to the zone-boundary point k = (0.5, 0.5, 0). The least direct gap lies at the zone-boundary point k = (0.5, 0.5, 0). Here k is in the reciprocal axes of the conventional cell."]}, "run_times": {"relaxation_and_ground_state": ["The learned potential PET-MAD, first guess at the structure, which DFT may not use (7 atoms): 10 s on 4 vCPUs (Intel Xeon).", "r²SCAN single point, 3 runs (7 atoms): from 5 s (48 k-points) to 13 s (288 k-points) on 4 vCPUs (Intel Xeon), summing to 30 s.", "r²SCAN relaxation (7 atoms, 80 k-points, 6 steps): 16 s on 4 vCPUs (Intel Xeon).", "r²SCAN single point with band energies, 2 runs (7 atoms, 80 k-points): 9 s (bands at 21 k-points) and 10 s (bands at 112 k-points) on 4 vCPUs (Intel Xeon).", "r²SCAN+SOC single point with band energies (7 atoms, 48 k-points, bands at 12 k-points): 12 s on 4 vCPUs (Intel Xeon).", "Together these used 5.8 vCPU-minutes."]}}